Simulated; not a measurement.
{"formula": "Be2SnGeP4", "space_group": "I-4", "property": "Pockels effect", "method": {"name": "r²SCAN perturbation theory for χ⁽²⁾, the Raman tensors, the Born charges and the vibrations at Γ, in a clamped cell at 0 K and at low optical frequency", "program": "The DFT code, with our own scripts for combining those by Veithen, Gonze and Ghosez's formula", "known_error": "In our tests on three crystals whose gaps in r²SCAN are under 1.5 eV, CdSe's r was 0.9 times the measured one, GaAs's 1.4 times, and CuCl's had the wrong sign."}, "notes": ["r is in Voigt's notation, with x, y and z along a, b and c. Symmetry gives the entries that aren't listed, and all change sign in the inverted crystal.", "Each largest value is over all polarisations of the light and directions of the field. The field's sense, which isn't given, is the one that makes r positive, and its parts' signs follow that.", "A field E changes the refractive index n by −n³rE/2.", "The values leave out spin–orbit coupling.", "The remaining notes are on the crystal's structure and ground state.", "The gap in r²SCAN is typically 20 to 30% too narrow, by our tests."], "values": {"largest_r_pm_per_V": 1.25, "largest_n3r_pm_per_V": 38.3, "largest_n3r_over_the_permittivity_along_the_field_pm_per_V": 3.36, "of_the_largest_r": {"light_polarised": "at θ = 67° from z and φ = −42° from x", "field": "at θ = 33° from z and φ = −35° from x", "electrons_part_pm_per_V": 1.46, "ions_part_pm_per_V": -0.22, "clamped_permittivity_along_the_field": 11.4, "vibrations_that_give_most": [{"frequency_cm-1": 379, "part_pm_per_V": -0.4, "kinetic_energy": "86% on P"}, {"frequency_cm-1": 198, "part_pm_per_V": 0.32, "kinetic_energy": "47% on P, 36% on Ge and 16% on Be"}, {"frequency_cm-1": 155, "part_pm_per_V": 0.18, "kinetic_energy": "51% on Sn, 22% on P and 21% on Ge"}]}, "r_pm_per_V": {"r63": -1.22, "r41": -0.93, "r51": 0.22, "r13": 0.13}, "electrons_parts_pm_per_V": {"r63": -1.29, "r41": -1.34, "r51": 0.23, "r13": 0.23}, "ions_parts_pm_per_V": {"r63": 0.07, "r41": 0.4, "r51": -0.01, "r13": -0.09}, "refractive_indices_for_light_polarised": {"across c": 3.138, "along c": 3.088}}, "structure": {"cell": {"a": 5.298, "c": 10.646}, "sites": [["Be", "2a", 0, 0, 0], ["Be", "2c", 0, 0.5, 0.25], ["Sn", "2b", 0, 0, 0.5], ["Ge", "2d", 0, 0.5, 0.75], ["P", "8g", 0.2121, 0.235, 0.1302]], "relaxed_in": "r²SCAN", "starting_structure": "a calculated one from the Open Quantum Materials Database"}, "ground_state": {"method": "r²SCAN", "program": "dft", "energy_above_hull_meV_per_atom": 15, "magnetic_order": "none"}, "notes_on_the_results": {"notes": ["The electrons' response keeps r²SCAN's own gap, which is about 1.2 eV on its k-mesh, though a mesh can miss the band edges. The cell is clamped, as above its acoustic resonances, so the part that a piezoelectric strain adds is left out.", "The product n³r is largest for about the same light and field as r.", "The ratio of n³r to the clamped permittivity along the field is largest for about the same light and field as r."]}, "run_times": {"this_property": ["r²SCAN DFPT Raman tensors and χ⁽²⁾ with their ground state (8 atoms, 5×5×5 k-mesh, 10×10×10 k-mesh for the density and further k-points of its own for the field's response): 3.0 min on 16 vCPUs (AMD EPYC).", "r²SCAN DFPT Γ-point phonons, permittivity and Born charges with their ground state (8 atoms, 144 k-points, further k-points of its own for the field's response): 26 s on 16 vCPUs (AMD EPYC).", "Together these used 55 vCPU-minutes."]}}